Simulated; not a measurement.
{"formula": "V3O5F", "space_group": "Pmn2_1", "property": "spontaneous polarisation and its reversal", "method": {"name": "r²SCAN+U (U = 1 eV on V), with a search for a non-polar structure from which the Berry phase could be followed, at 0 K", "program": "The DFT code, with our own scripts for that search", "known_error": "The error of these figures isn't known, since our tests against measurement counted no such run."}, "notes": ["The remaining notes are on the crystal's structure and ground state.", "In our tests on oxides, the gap in r²SCAN with a U missed measured ones by 0.5 eV on average, and was about as often too wide as too narrow.", "r²SCAN+U can choose the wrong magnetic order, or give one to a crystal that really has none."], "caution": "Some of these results are doubtful; see the notes after them.", "values": {"spontaneous_polarisation_μC_per_cm2": null, "switching_barrier_upper_bound_meV_per_atom": null, "polar_well_depth_upper_bound_meV_per_atom": null, "ideal_switching_field_upper_bound_MV_per_cm": null}, "structure": {"cell": {"a": 2.986, "b": 4.541, "c": 13.613}, "sites": [["V", "2a", 0, 0.2031, 0], ["V", "2a", 0, 0.2118, 0.3139], ["V", "2a", 0, 0.2915, 0.6569], ["O", "2a", 0, 0.5162, 0.2242], ["O", "2a", 0, 0.5741, 0.5506], ["O", "2a", 0, 0.9275, 0.0883], ["O", "2a", 0, 0.9543, 0.4208], ["O", "2a", 0, 0.9727, 0.7559], ["F", "2a", 0, 0.5593, 0.8863]], "relaxed_in": "r²SCAN+U (U = 1 eV on V)", "starting_structure": "a calculated one from the Materials Project"}, "ground_state": {"method": "r²SCAN+U", "program": "dft", "energy_above_hull_meV_per_atom": 0, "magnetic_order": "ferromagnetic"}, "notes_on_the_results": {"notes": ["No polarisation or barrier is given. The reference is a non-polar structure halfway to the reversed crystal, but it came out with no gap, or one under 0.15 eV, which in a magnet may be a failing of the calculation. Each atom is taken straight to a nearby place of its kind in the reversed copy, so routes on which a group turns far, and most on which layers slide, aren't tried.", "Relaxed with its symmetry held, the reference has space group Pmma, and came out 136 meV per atom above the crystal.", "With its own axes and origin, it has a = 13.799 Å, b = 2.901 Å and c = 4.504 Å, with V at 2e (0.25, 0, 0.3143), V at 4j (0.0908, 0.5, 0.8331), O at 2a (0, 0, 0), O at 4i (0.156, 0, 0.6518), O at 4j (0.1648, 0.5, 0.1597) and F at 2d (0, 0.5, 0.5).", "The calculations for this reference didn't settle, so no depth is given for the polar well.", "With a U this crystal's electrons have several states, which weren't searched again in the reference. That could therefore lie lower, so its energy, the well's depth and the field aren't given as values. Where a reference slides back into the crystal, it is relaxed again from a symmetric filling of the orbitals, which can leave it tens of meV per atom too high."]}, "run_times": {"this_property": ["r²SCAN+U relaxation, 3 runs (18 atoms, spin-polarised): from 18 s (100 k-points, 4 steps) to 2.5 min (120 k-points, 18 steps) on 16 vCPUs (AMD EPYC), summing to 3.1 min.", "r²SCAN+U single point with band energies, 3 runs (18 atoms, 200 k-points, spin-polarised): from 17 s (bands at 15 k-points) to 35 s (bands at 191 k-points) on 16 vCPUs (AMD EPYC), summing to 70 s.", "r²SCAN+U single point with Berry-phase polarisation, 7 runs (18 atoms, 108 k-points, spin-polarised): 60 s to 2.2 min each on 16 vCPUs (AMD EPYC), summing to 9.8 min.", "r²SCAN+U single point with Berry-phase polarisation (18 atoms, 108 k-points, spin-polarised): 2.5 min on 4 vCPUs (AMD EPYC).", "Together these used 3.9 vCPU-hours."]}}